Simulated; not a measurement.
{"formula": "MoGe2", "space_group": "I4/mmm", "property": "vacancy", "of": {"defect": "Ge vacancy", "charge": 0}, "method": {"name": "r²SCAN supercell, relaxed in a fixed cell", "program": "dft", "known_error": "In 25 pure metals the vacancy's energy was 0.3 eV from the measured one on average and up to 1.1 eV off; no alloy or metallic compound was checked, and of magnetic compounds only two oxides, whose O vacancies were 0.3 and 0.9 eV too high."}, "notes": ["The remaining notes are on the crystal's structure and ground state.", "A real form can lie above another if it is made at high pressure or temperature. DFT can also misrank two forms, as r²SCAN puts rutile above anatase, and hcp Co above bcc."], "values": {"formation_energy_with_its_atom_put_in_its_element_eV": null, "element_as": null, "change_of_net_moment_muB": null}, "structure": {"cell": {"a": 3.319, "c": 8.192}, "sites": [["Mo", "2a", 0, 0, 0], ["Ge", "4e", 0, 0, 0.3384]], "relaxed_in": "r²SCAN", "starting_structure": "a calculated one from the Materials Project"}, "ground_state": {"method": "r²SCAN", "program": "dft", "energy_above_hull_meV_per_atom": 47, "magnetic_order": "none"}, "notes_on_the_results": {"notes": ["Its energy isn't settled. The electrons or holes that it frees crowd the bands of so small a supercell, which can make its energy far too high. In a supercell of 48 atoms that repeats every 9.4 Å, the calculation gave 1.64 eV for the vacancy, against Ge (space group Fd-3m). A lone vacancy's energy in this crystal may be very different, so nothing here counts as a value. A learned potential (PET-OMat) gave DFT its first guess.", "The remaining notes are on the crystal's structure and ground state.", "The crystal lies 47 meV per atom above another structure of this formula, a measured one (COD 1528384) in space group Pnma."]}, "run_times": {"this_property": ["The learned potential PET-OMat, relaxations of a supercell with a vacancy (47 atoms, 1 defect position): 22 s on 16 vCPUs (AMD EPYC).", "r²SCAN relaxation in a fixed cell, 4 runs (3×3×3 k-mesh): from 34 s (48 atoms, 5 steps) to 51 s (47 atoms, 7 steps) on 16 vCPUs (AMD EPYC), summing to 2.7 min.", "r²SCAN single point, 7 runs (47 atoms): from 65 s (3×3×3 k-mesh, spin-polarised) to 1.7 min (200 k-points) on 16 vCPUs (AMD EPYC), summing to 8.6 min.", "r²SCAN single point, 3 runs: from 7 s (3 atoms, 432 k-points) to 60 s (47 atoms, 3×3×3 k-mesh) on 4 vCPUs (AMD EPYC), summing to 78 s.", "Together these used 3.2 vCPU-hours.", "Its runs, timed or not, include those on the perfect crystal, but not any shared ones behind its element's energy."]}}